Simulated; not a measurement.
{"formula": "Ti2ZnN", "space_group": "R-3m", "property": "core-level shift in X-ray photoemission", "of": {"line": "N 1s", "reference": "TiN, in space group 225"}, "method": {"name": "r²SCAN without spin–orbit coupling, with a core electron lifted to the Fermi level on one atom in a supercell of 64 atoms, and the valence electrons relaxed (ΔSCF). Our own script subtracts the reference crystal's result", "program": "VASP 6.6.1", "known_error": "In our tests on 43 lines of metals it missed the measured shifts by 0.3 eV on average, and Pd's and Pt's in intermetallics were about 0.6 too high."}, "notes": ["A positive shift is a higher binding energy than the reference's. The initial-state part is from the level's depth in the ground state, and the screening part is positive where the hole is screened less well than in the reference. Satellites, vibrations and surfaces are left out.", "The level's depth is from the crystal's own cell, and the screening part from two runs of the supercell with the same settings, with the hole and without. There the hole's atom is a species of its own, and the others may have softer PAW files.", "The reference was calculated at its measured structure."], "values": {"binding_energy_from_the_fermi_level_eV": 397.36, "binding_energy_shift_eV": 0.19, "initial_state_part_eV": 0.06, "screening_part_eV": 0.14, "counted_from": "the Fermi level", "reference_counted_from": "the Fermi level"}, "structure": {"cell": {"a": 2.995, "c": 19.947}, "sites": [["Ti", "6c", 0, 0, 0.2237], ["Zn", "3a", 0, 0, 0], ["N", "3b", 0, 0, 0.5]], "relaxed_in": "r²SCAN", "starting_structure": "a calculated one from the Alexandria database"}, "ground_state": {"method": "r²SCAN", "program": "our DFT code", "energy_above_hull_meV_per_atom": 41, "magnetic_order": "none"}, "notes_on_the_results": {"notes": ["The remaining notes are on the crystal's structure and ground state.", "The crystal lies 41 meV per atom above another structure of this formula, one from the Materials Project in space group Cmcm."]}, "run_times": {"this_property": ["VASP, r²SCAN ground state with its core levels, 2 runs: 46 s (2 atoms, 22×22×22 k-mesh) and 74 s (4 atoms, 5,324 k-points) on 16 vCPUs (AMD EPYC).", "VASP, r²SCAN ΔSCF core-level binding energy from a ground state and a core-hole run, 2 runs: 6.1 min (54 atoms, 4×4×4 k-mesh) and 12 min (64 atoms, 32 k-points) on 16 vCPUs.", "Together these used 5.5 vCPU-hours.", "Its runs, timed or not, include those on its reference."]}}